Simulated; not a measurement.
{"series": "A free film of polar orthorhombic (Pca2₁) ZrO2 with (001) faces, 6 layers of cations thick, in a 1×2 cell, at its crystal's own lattice, with n × (F⁻ added on the polarisation's positive face and O replaced by F on its negative one) in the cell", "what_changes": "the number n", "about": "These values are gathered from the members' own records, and the series may have further members that aren't given here. A pair of members is compared in the methods that have both. The methods disagree on it if two put it in opposite orders, each by more than any stated margin, and it's otherwise too close to tell if one is within that margin. Signs are counted likewise. A percentage is null where the mean size is within the margin. Agreement between methods doesn't show that they're right.", "quantities": [{"quantity": "the film's energy over the compound's usual crystal, against free HF and H2O at 0 K, in meV per cation", "methods_and_checks": ["Single points, in VASP unless another code is named, on r²SCAN+rVV10 structures that the learned potential PET-MAD searched, at 0 K with static nuclei. One-shot HSE06 is HSE06's energy and levels on r²SCAN+rVV10's orbitals, without self-consistency. It hasn't been checked against measurements. A search with twice the effort, from another seed, found a lower form, by over 0.02 J/m², in 3 of 34 films with an ending or moved ions that keep their phase. The largest gain was 0.09 J/m², or 8% of their mean surface energy. The records give the forms so found, but a film with no such start may have missed as much."], "members": [{"member": "n = 1", "note": "Its faces have over 11 μC/cm² of uncancelled charge.", "r²SCAN+rVV10": 472.6, "r²SCAN": 419.6, "PBEsol": 403.9, "LDA": 453.5, "one-shot HSE06": 402.3, "HSE06": 401.6}, {"member": "n = 3", "note": "A film that we count as having left this phase is 0.02 J/m² lower in r²SCAN+rVV10. Its faces have over 11 μC/cm² of uncancelled charge. It seems to have split into two opposed polar domains, so no shift is given.", "r²SCAN+rVV10": 203.8, "r²SCAN": 161.6, "PBEsol": 172.2, "LDA": 193.7, "one-shot HSE06": 167.7, "HSE06": 167.6}], "agreement": {"margin": 3.0, "all methods": {"on_each_member's_sign": {"agree": 2, "disagree": 0}, "on_each_pair's_order": {"agree": 1, "disagree": 0}}, "r²SCAN against r²SCAN+rVV10": {"on_each_member's_sign": {"agree": 2, "disagree": 0}, "on_each_pair's_order": {"agree": 1, "disagree": 0}, "mean_difference": -47.6, "mean_absolute_difference_as_percent_of_the_mean_size": 14.1, "mean_absolute_difference_in_changes_between_members_as_percent_of_their_mean_size": 4.0}, "PBEsol against r²SCAN+rVV10": {"on_each_member's_sign": {"agree": 2, "disagree": 0}, "on_each_pair's_order": {"agree": 1, "disagree": 0}, "mean_difference": -50.2, "mean_absolute_difference_as_percent_of_the_mean_size": 14.8, "mean_absolute_difference_in_changes_between_members_as_percent_of_their_mean_size": 13.8}, "LDA against r²SCAN+rVV10": {"on_each_member's_sign": {"agree": 2, "disagree": 0}, "on_each_pair's_order": {"agree": 1, "disagree": 0}, "mean_difference": -14.6, "mean_absolute_difference_as_percent_of_the_mean_size": 4.3, "mean_absolute_difference_in_changes_between_members_as_percent_of_their_mean_size": 3.3}, "one-shot HSE06 against r²SCAN+rVV10": {"on_each_member's_sign": {"agree": 2, "disagree": 0}, "on_each_pair's_order": {"agree": 1, "disagree": 0}, "mean_difference": -53.2, "mean_absolute_difference_as_percent_of_the_mean_size": 15.7, "mean_absolute_difference_in_changes_between_members_as_percent_of_their_mean_size": 12.7}, "HSE06 against r²SCAN+rVV10": {"on_each_member's_sign": {"agree": 2, "disagree": 0}, "on_each_pair's_order": {"agree": 1, "disagree": 0}, "mean_difference": -53.6, "mean_absolute_difference_as_percent_of_the_mean_size": 15.8, "mean_absolute_difference_in_changes_between_members_as_percent_of_their_mean_size": 12.9}}}, {"quantity": "the film's gap, in eV", "methods_and_checks": ["Single points, in VASP unless another code is named, on r²SCAN+rVV10 structures that the learned potential PET-MAD searched, at 0 K with static nuclei. One-shot HSE06 is HSE06's energy and levels on r²SCAN+rVV10's orbitals, without self-consistency. The crystals' ionisation energies in HSE06, one-shot or self-consistent, against 9 from photoemission on oxides and GaN: 7% off on average (our mark is 10%), and 3 are too large in size; the changes between them are 71% off (mark 50%), and 24 of 27 go the right way. This missed our marks. A search with twice the effort, from another seed, found a lower form, by over 0.02 J/m², in 3 of 34 films with an ending or moved ions that keep their phase. The largest gain was 0.09 J/m², or 8% of their mean surface energy. The records give the forms so found, but a film with no such start may have missed as much. One-shot gaps are wider than self-consistent ones by 10% in TiO2, 32% in CeO2, and within 5% of them in our other compounds that had both."], "members": [{"member": "n = 1", "note": "Its faces have over 11 μC/cm² of uncancelled charge.", "r²SCAN+rVV10": 4.03, "one-shot HSE06": 5.23, "HSE06": 5.13}, {"member": "n = 3", "note": "A film that we count as having left this phase is 0.02 J/m² lower in r²SCAN+rVV10. Its faces have over 11 μC/cm² of uncancelled charge. It seems to have split into two opposed polar domains, so no shift is given.", "r²SCAN+rVV10": 4.1, "one-shot HSE06": 5.34, "HSE06": 5.25}], "agreement": {"margin": 0.05, "all methods": {"on_each_member's_sign": {"agree": 2, "disagree": 0}, "on_each_pair's_order": {"agree": 1, "disagree": 0}}, "one-shot HSE06 against r²SCAN+rVV10": {"on_each_member's_sign": {"agree": 2, "disagree": 0}, "on_each_pair's_order": {"agree": 1, "disagree": 0}, "mean_difference": 1.22, "mean_absolute_difference_as_percent_of_the_mean_size": 30.0, "mean_absolute_difference_in_changes_between_members_as_percent_of_their_mean_size": 57.1}, "HSE06 against r²SCAN+rVV10": {"on_each_member's_sign": {"agree": 2, "disagree": 0}, "on_each_pair's_order": {"agree": 1, "disagree": 0}, "mean_difference": 1.12, "mean_absolute_difference_as_percent_of_the_mean_size": 27.7, "mean_absolute_difference_in_changes_between_members_as_percent_of_their_mean_size": 71.4}}}, {"quantity": "the vacuum's level beside the polarisation's negative face, over that beside its positive one, in eV", "methods_and_checks": ["Single points, in VASP unless another code is named, on r²SCAN+rVV10 structures that the learned potential PET-MAD searched, at 0 K with static nuclei. One-shot HSE06 is HSE06's energy and levels on r²SCAN+rVV10's orbitals, without self-consistency. It hasn't been checked against measurements. A search with twice the effort, from another seed, found a lower form, by over 0.02 J/m², in 3 of 34 films with an ending or moved ions that keep their phase. The largest gain was 0.09 J/m², or 8% of their mean surface energy. The records give the forms so found, but a film with no such start may have missed as much."], "members": [{"member": "n = 1", "note": "Its faces have over 11 μC/cm² of uncancelled charge.", "r²SCAN+rVV10": -0.45, "r²SCAN": -0.45, "PBEsol": -0.41, "LDA": -0.41}, {"member": "n = 3", "note": "A film that we count as having left this phase is 0.02 J/m² lower in r²SCAN+rVV10. Its faces have over 11 μC/cm² of uncancelled charge. It seems to have split into two opposed polar domains, so no shift is given.", "r²SCAN+rVV10": 0.31, "r²SCAN": 0.31, "PBEsol": 0.3, "LDA": 0.31}], "agreement": {"margin": 0.05, "all methods": {"on_each_member's_sign": {"agree": 2, "disagree": 0}, "on_each_pair's_order": {"agree": 1, "disagree": 0}}, "r²SCAN against r²SCAN+rVV10": {"on_each_member's_sign": {"agree": 2, "disagree": 0}, "on_each_pair's_order": {"agree": 1, "disagree": 0}, "mean_difference": 0.0, "mean_absolute_difference_as_percent_of_the_mean_size": 0.0, "mean_absolute_difference_in_changes_between_members_as_percent_of_their_mean_size": 0.0}, "PBEsol against r²SCAN+rVV10": {"on_each_member's_sign": {"agree": 2, "disagree": 0}, "on_each_pair's_order": {"agree": 1, "disagree": 0}, "mean_difference": 0.015, "mean_absolute_difference_as_percent_of_the_mean_size": 6.6, "mean_absolute_difference_in_changes_between_members_as_percent_of_their_mean_size": 6.6}, "LDA against r²SCAN+rVV10": {"on_each_member's_sign": {"agree": 2, "disagree": 0}, "on_each_pair's_order": {"agree": 1, "disagree": 0}, "mean_difference": 0.02, "mean_absolute_difference_as_percent_of_the_mean_size": 5.3, "mean_absolute_difference_in_changes_between_members_as_percent_of_their_mean_size": 5.3}}}]}